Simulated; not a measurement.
{"material": "GaN with La on 33.3% of the cation sites, as a (0001) film at -3% biaxial strain", "wanted": "its permittivity, stiffness and piezoelectric constants", "series": ["GaN with 16 X on cation sites, in a cell of 48 formula units, as a film at -3% strain: the element X changes", "GaN with n La on cation sites, in a cell of 48 formula units, as a film at -3% strain: the number n changes", "GaN with 16 La on cation sites, in a cell of 48 formula units, as a film: the strain changes"], "method": "Plane-wave PAW DFT in our DFT code, at 0 K, in a neutral periodic cell of 48 formula units, Ga32La16N48, with a smooth cutoff centred at 570 eV (510 in HSE06). Structures were searched with the learned potential PET-MAD, and relaxed on the forces of r²SCAN+rVV10. The cations are in one fixed quasi-random arrangement. The film is a bulk cell with no surfaces, whose plane is held at this strain from the same composition's stress-free wurtzite phase (positive is tensile). Its height is free. Values in r²SCAN, PBEsol and LDA are each relaxed again in that functional, on its own lattice. Gaps are between the last filled and the first empty level on four k-points that include Γ, after a search for lower electronic states, and HSE06's are on the r²SCAN+rVV10 structures. Optical permittivities and Born charges are by perturbation theory, on k-points that our DFT code refines. The ions' harmonic response, the stiffness and the Berry phases are by finite differences on a shifted 2×2×2 k-mesh.", "definitions": "Permittivities are relative and at fixed strain, stiffnesses are at fixed field, and piezoelectric constants are the proper ones. All are those of one domain, with no part from moving walls, hopping defects or a change of phase. Axis 3 is c, from a cation to the anion that it bonds along c, and the tensors are averaged about it. d33f = e33/C33 and e31f = e31 − e33·C13/C33 are a clamped film's, kt² = e33²/(e33² + ε₀·ε33·C33), and the sound speed is the longitudinal one at open circuit. Stiffnesses are the slopes of the stress in the strained state, and C13 is that of σ3. The effective polar frequency is that at which one vibration with all the Born charges' strength would give the ions' part of the permittivity. The shifts are means along axis 3, for a field or a strain along it, and linearity is tested only there. Coordinations are Hoppe's effective ones.", "known_errors": ["Mean errors of r²SCAN+rVV10 against measurements at room temperature, with marks that were set beforehand: undoped wurtzites' stiffness, 5% on 15 values (mark 10%); undoped wurtzites' piezoelectric constants, 17% on 6 values (mark 20%); undoped wurtzites' static permittivity, 8% on 5 values (mark 15%); d33 in wurtzite alloys other than AlScN, 57% on 4 values (mark 30%), which misses; their gain in d33, 37% on 6 changes with doping (mark 50%); wurtzites' optical permittivity, 12% on 11 values (mark 10%) and 37% on 5 changes with doping (mark 50%), which misses.", "For GaN alone, the sizes were off by these amounts: static permittivity +0 to +1% (2 values); stiffness −2 to +5% (5 values); optical permittivity +1% (1 value).", "Most alloys' measured values are films' or resonators', and laboratories differ by up to about half, so that error may not all be the method's. Strained films, GaN's piezoelectric constants and hosts other than AlN, GaN and ZnO weren't checked against measurements.", "Against denser k-meshes, in three alloys, the semilocal permittivities, stiffnesses and e33 moved by 0.2% at most, and the shears' e by under 2%.", "In 8 polar cells VASP, along our DFT code's patterns of shifts, differed on average by 12.6% in the ions' part of ε33, 1.2% in e33 and 0.3% in C33.", "In 12 nitride alloys, the standard deviation between two or three quasi-random arrangements was 0 to 8% in e33, 1 to 12% in d33f and 0 to 5% in ε33."], "doubts": ["Some of these results are doubtful; see the notes after them."], "phases": {"wurtzite": {"static_permittivity_33": {"r²SCAN+rVV10": 20.14, "r²SCAN": 20.25, "PBEsol": 20.36, "LDA": 19.68}, "static_permittivity_11": {"r²SCAN+rVV10": 17.09, "r²SCAN": 17.25, "PBEsol": 18.0, "LDA": 17.56}, "optical_permittivity_33": {"r²SCAN+rVV10": 7.05, "r²SCAN": 6.98, "PBEsol": 7.81, "LDA": 7.74}, "optical_permittivity_11": {"r²SCAN+rVV10": 6.83, "r²SCAN": 6.77, "PBEsol": 7.62, "LDA": 7.54}, "e33_C_per_m2": {"r²SCAN+rVV10": -0.52, "r²SCAN": -0.39, "PBEsol": -0.13, "LDA": -0.02}, "e31_C_per_m2": {"r²SCAN+rVV10": -1.01, "r²SCAN": -0.98, "PBEsol": -1.01, "LDA": -1.01}, "e15_C_per_m2": {"r²SCAN+rVV10": -0.8, "r²SCAN": -0.76, "PBEsol": -0.78, "LDA": -0.8}, "d33f_pm_per_V": {"r²SCAN+rVV10": -2.72, "r²SCAN": -1.97, "PBEsol": -0.6, "LDA": -0.07}, "e31f_C_per_m2": {"r²SCAN+rVV10": -0.74, "r²SCAN": -0.8, "PBEsol": -0.95, "LDA": -1.01}, "thickness_coupling_kt2_percent": {"r²SCAN+rVV10": 0.8, "r²SCAN": 0.4, "PBEsol": 0.0, "LDA": 0.0}, "C33_GPa": {"r²SCAN+rVV10": 191, "r²SCAN": 201, "PBEsol": 216, "LDA": 237}, "C11_GPa": {"r²SCAN+rVV10": 199, "r²SCAN": 196, "PBEsol": 193, "LDA": 209}, "C12_GPa": {"r²SCAN+rVV10": 116, "r²SCAN": 112, "PBEsol": 113, "LDA": 123}, "C13_GPa": {"r²SCAN+rVV10": 98, "r²SCAN": 94, "PBEsol": 96, "LDA": 105}, "C44_GPa": {"r²SCAN+rVV10": 29, "r²SCAN": 29, "PBEsol": 31, "LDA": 33}, "sound_speed_along_c_km_per_s": {"r²SCAN+rVV10": 5.46, "r²SCAN": 5.62, "PBEsol": 5.75, "LDA": 5.93}, "gap_eV": {"r²SCAN+rVV10": 1.62, "r²SCAN": 1.63, "PBEsol": 1.21, "LDA": 1.31, "HSE06": 2.38}, "lattice_constants_A": {"r²SCAN+rVV10": [3.328, 5.738], "r²SCAN": [3.341, 5.753], "PBEsol": [3.328, 5.659], "LDA": [3.293, 5.615]}, "what_explains_them_in_r²SCAN+rVV10": {"c_over_a": 1.724, "mean_u": 0.3706, "least_and_most_buckling_of_a_column_A": [0.33, 1.01], "volume_per_cation_site_A3": 27.52, "density_g_per_cm3": 6.443, "by_element": {"Ga": {"coordination": 3.8, "bond_A": 1.957, "bader_charge_e": 1.59, "born_charge_11_33_e": [2.69, 2.82], "shift_against_N_pm_per_MV_per_cm": 0.55, "shift_against_N_pm_per_percent_of_strain": -0.67}, "La": {"coordination": 4.1, "bond_A": 2.382, "bader_charge_e": 1.83, "born_charge_11_33_e": [3.9, 4.16], "shift_against_N_pm_per_MV_per_cm": 0.73, "shift_against_N_pm_per_percent_of_strain": 1.25}, "N": {"coordination": 3.1, "bond_A": 1.995, "bader_charge_e": -1.67, "born_charge_11_33_e": [-3.09, -3.27]}}, "mean_stress_in_the_plane_GPa": -5.0, "effective_polar_frequency_11_33_per_cm": [373, 349], "ions'_part_of_the_permittivity_33": {"linear": 13.09, "between fields of ±1 MV/cm": 13.09}, "with_the_ions_clamped": {"e33_C_per_m2": -1.06, "C33_GPa": 316}, "ions'_part_of_e33_C_per_m2": {"linear": 0.55, "between strains of ±0.5%": 0.47}}}}, "changes": {"from": "GaN with La on 33.3% of the cation sites, as a (0001) film at 0% biaxial strain", "the wurtzite phase's static permittivity along c": {"r²SCAN+rVV10": 0.42, "r²SCAN": 0.19, "PBEsol": -0.61, "LDA": -1.01, "methods_agree_on_the_sign": "no"}, "the wurtzite phase's e33, in C/m²": {"r²SCAN+rVV10": -1.57, "r²SCAN": -1.34, "PBEsol": -1.27, "LDA": -1.17, "methods_agree_on_the_sign": "yes"}, "the wurtzite phase's d33 with its plane clamped, in pm/V": {"r²SCAN+rVV10": -7.68, "r²SCAN": -6.54, "PBEsol": -6.3, "LDA": -5.44, "methods_agree_on_the_sign": "yes"}, "the wurtzite phase's thickness coupling kt², in %": {"r²SCAN+rVV10": -2.1, "r²SCAN": -2.0, "PBEsol": -3.4, "LDA": -3.3, "methods_agree_on_the_sign": "yes"}, "the wurtzite phase's C33, in GPa": {"r²SCAN+rVV10": -20, "r²SCAN": -8, "PBEsol": 16, "LDA": 22, "methods_agree_on_the_sign": "no"}}, "r²SCAN+rVV10_structure_of_the_wurtzite_phase": {"cell_A": [[9.985, 0.0, 0.0], [0.0, 11.53, 0.0], [0.0, 0.0, 11.475]], "fractional_positions": {"Ga": "0.9915 0.0282 0.9274; 0.1709 0.2530 0.9879; 0.9971 0.1398 0.1825; 0.0027 0.0188 0.5007; 0.1503 0.2623 0.5069; 0.9884 0.1762 0.7283; 0.1579 0.4147 0.7539; 0.0002 0.6680 0.2890; 0.1687 0.9293 0.2847; 0.9953 0.5027 0.5274; 0.9858 0.6700 0.7603; 0.1572 0.9114 0.7468; 0.3363 0.1678 0.2583; 0.5023 0.4045 0.2477; 0.5323 0.2541 0.4654; 0.3118 0.4996 0.0192; 0.4798 0.7542 0.9953; 0.5298 0.9169 0.2581; 0.5262 0.7472 0.5060; 0.5034 0.9024 0.7369; 0.8175 0.2495 0.9517; 0.6821 0.1450 0.2567; 0.6929 0.9899 0.4898; 0.8424 0.2504 0.5074; 0.6694 0.1528 0.7110; 0.8312 0.4193 0.7364; 0.6317 0.5141 0.9840; 0.8587 0.9139 0.2671; 0.6946 0.5063 0.5080; 0.8419 0.7528 0.5175; 0.6694 0.6711 0.7335; 0.8357 0.9220 0.7291", "La": "0.1412 0.3863 0.2668; 0.9638 0.4868 0.0016; 0.0983 0.7816 0.0457; 0.1808 0.7598 0.5092; 0.3193 0.0002 0.0302; 0.5195 0.2795 0.0233; 0.3747 0.0246 0.4873; 0.3248 0.1538 0.7469; 0.5319 0.3870 0.7570; 0.3562 0.6670 0.2355; 0.3613 0.4742 0.5048; 0.3412 0.6565 0.7892; 0.6583 0.0184 0.9963; 0.8039 0.3854 0.2701; 0.7811 0.7694 0.9976; 0.6878 0.6612 0.2641", "N": "0.0163 0.9809 0.1910; 0.1702 0.2060 0.1538; 0.9986 0.1782 0.4429; 0.1442 0.4245 0.4649; 0.9993 0.0097 0.6799; 0.1401 0.2616 0.6781; 0.9962 0.1918 0.9088; 0.1695 0.4123 0.9360; 0.9697 0.5205 0.2118; 0.1596 0.7617 0.2576; 0.9834 0.6565 0.4586; 0.1637 0.9543 0.4465; 0.9956 0.5036 0.7070; 0.1450 0.7492 0.7195; 0.9600 0.6674 0.9280; 0.1471 0.9447 0.9131; 0.3514 0.9984 0.2454; 0.5159 0.2311 0.2233; 0.3282 0.2303 0.4178; 0.5710 0.4118 0.4059; 0.3290 0.9600 0.6828; 0.5107 0.2173 0.6295; 0.3368 0.1795 0.9471; 0.4634 0.4513 0.9390; 0.3360 0.4590 0.1877; 0.5402 0.7847 0.1515; 0.3764 0.6664 0.4417; 0.5492 0.8955 0.4247; 0.3246 0.4754 0.7043; 0.5171 0.7501 0.6733; 0.3057 0.6736 0.0092; 0.4947 0.8986 0.9083; 0.6948 0.9908 0.2098; 0.8293 0.2153 0.1357; 0.6914 0.1585 0.4283; 0.8465 0.4141 0.4721; 0.6695 0.9910 0.6657; 0.8253 0.2521 0.6777; 0.6566 0.1807 0.8790; 0.7706 0.4085 0.9048; 0.6420 0.4833 0.1508; 0.8713 0.7606 0.1995; 0.6884 0.6667 0.4660; 0.8575 0.9138 0.4455; 0.6844 0.5135 0.6747; 0.8342 0.7564 0.6920; 0.6160 0.6605 0.9059; 0.8387 0.9424 0.8989"}}, "notes_on_the_results": {"doubts": ["The methods disagree widely on the wurtzite phase's d33 with its plane clamped, in pm/V: from -2.72 to -0.07."]}, "run_times": ["one phase's search with PET-MAD, and its r²SCAN+rVV10 relaxations in our DFT code (96 atoms): 248 s on 4 vCPUs (AMD EPYC).", "one phase's search with PET-MAD, and its r²SCAN+rVV10 relaxations in our DFT code (96 atoms): 198 s on 8 vCPUs (AMD EPYC).", "one phase's r²SCAN+rVV10 relaxations in our DFT code as a clamped film, with starts and steps from PET-MAD (96 atoms): 180 s on 8 vCPUs (AMD EPYC).", "r²SCAN+rVV10 relaxations and responses to fields and strains, for 1 phase, in our DFT code (96 atoms): 210 s on one H200.", "the phases relaxed again in r²SCAN, in our DFT code, with steps from PET-MAD (96 atoms): 227 s on 8 vCPUs (AMD EPYC).", "r²SCAN relaxations and responses to fields and strains, for 1 phase, in our DFT code (96 atoms): 116 s on one H200.", "the phases relaxed again in PBEsol, in our DFT code, with steps from PET-MAD (96 atoms): 185 s on 8 vCPUs (AMD EPYC).", "PBEsol relaxations and responses to fields and strains, for 1 phase, in our DFT code (96 atoms): 97 s on one H200.", "the phases relaxed again in LDA, in our DFT code, with steps from PET-MAD (96 atoms): 178 s on 8 vCPUs (AMD EPYC).", "LDA relaxations and responses to fields and strains, for 1 phase, in our DFT code (96 atoms): 86 s on one H200.", "HSE06 single points in our DFT code, with a search for lower electronic states (96 atoms): 13 s on one H200."]}